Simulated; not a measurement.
{"formula": "Ba3CaNb2O9", "space_group": "P-3m1", "property": "large polarons", "method": {"name": "r²SCAN, by Fröhlich's model and Feynman's solution of it, from the band masses, the Born charges and the vibrations at Γ", "program": "dft", "known_error": "In our tests on six simple semiconductors and halides, the electrons' coupling lay within 20% of the value that follows from measurements in five (listed by Devreese, arXiv:cond-mat/0004497) and was half of it in CuCl (whose measured phonon we took from memory), and holes, edges of d or f bands and compounds of Pb, Bi or Po weren't tested."}, "notes": ["Masses are in electron masses, at the polar phonons' energy from each band edge, and α is the Fröhlich coupling. The model leaves out short-range forces, which can trap a carrier whatever its α.", "The remaining notes are on the crystal's structure and ground state.", "In a wide-gap oxide of Ti, V, Nb, Ta, Mo or W, the gap in r²SCAN is typically 0 to 15% below the measured edge of absorption, by our tests."], "structure": {"cell": {"a": 5.913, "c": 7.303}, "sites": [["Ba", "1a", 0, 0, 0], ["Ba", "2d", "1/3", "2/3", 0.3271], ["Ca", "1b", 0, 0, 0.5], ["Nb", "2d", "1/3", "2/3", 0.8295], ["O", "3e", 0.5, 0, 0], ["O", "6i", 0.177, 0.823, 0.6867]], "relaxed_in": "r²SCAN", "starting_structure": "a calculated one from the Materials Project"}, "values": {"electron_frohlich_coupling": 3.1, "electron_polaron_binding_meV": 203, "electron_polaron_mass_m_e": 1.9, "hole_frohlich_coupling": 5.09, "hole_polaron_binding_meV": 346, "hole_polaron_mass_m_e": null, "mean_longitudinal_polar_phonon_meV": 63}, "ground_state": {"method": "r²SCAN", "program": "dft", "energy_above_hull_meV_per_atom": 0, "magnetic_order": "none"}, "notes_on_the_results": {"notes": ["ε∞ is 4.41 and ε₀ is 80.2, and 1/ε∞ − 1/ε₀, as a mean over directions, is 0.213. The longitudinal polar modes that screen most lie between 49 and 92 meV.", "Electrons, at Γ: the conductivity mass is 0.98, and α uses ⟨√m⟩² = 0.93. Summed over the polar modes, α is 3.10, and with a mean phonon of 63 meV the length √(ħ/2mω) is 8.1 Å. The polaron is bound by 203 meV, and its mass is 1.9.", "Holes, at A: the conductivity mass is 2.4, and α uses ⟨√m⟩² = 2.5, over 3 bands. Summed over the polar modes, α is 5.09, and with a mean phonon of 63 meV the length √(ħ/2mω) is 4.9 Å. The polaron is bound by 346 meV, and its mass is 9.9. The bands' mixing, which is left out, would make the polaron heavier. By direction and band, the masses run from about 0.98 to 29 or more, so one mass stands for them only roughly. So heavy a carrier, with so short a length, may really be a small polaron, which this model doesn't describe. Many carriers would lie further from the edge than the band was followed, so the conductivity mass and the polaron's mass are rough. The band is no ellipsoid, and by a rough estimate its warping could change the polaron's mass by over a fifth. So the polaron's mass counts as no value. At 0.75 Å⁻¹ from this edge the band is still within 0.05 eV of it, so these carriers' values are rough.", "Each band within 0.12 eV of an edge is calculated out to 0.4 Å⁻¹ from it, and interpolated smoothly between the calculated directions. The conductivity mass is from the carriers' mean squared speed in those bands, by Boltzmann's weights. Their kT is set to two fifths of the phonons' energy, so that a parabolic band's current would be carried at that energy.", "For the coupling and the range of masses, a band is taken as a parabola in each direction, which understates α and the polaron's mass where it flattens further out. Where it doesn't reach the phonons' energy, the parabola is fitted where it comes nearest to that, and is rough. In the coupling, a split-off band counts by its Boltzmann factor at 300 K, or is left out if it's over 0.04 eV away and flat in some direction. A polaron's mass is the conductivity mass times the factor that Feynman's whole solution gives for the ellipsoid that best fits its band."]}, "run_times": {"this_property": ["r²SCAN DFPT Γ-point phonons, permittivity and Born charges with their ground state (15 atoms, 4×4×4 k-mesh, further k-points of its own for the field's response): 33 s on 16 vCPUs (AMD EPYC).", "r²SCAN single point with band energies, 2 runs (15 atoms, 4×4×4 k-mesh, bands at 56 k-points): 16 to 18 s each on 4 vCPUs (AMD EPYC).", "Together these used 11 vCPU-minutes."]}}